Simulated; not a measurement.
{"formula": "Ba2CaCuNi2F14", "space_group": "Cc", "property": "effective masses", "method": {"name": "r²SCAN+U without spin–orbit coupling or phonons, as the bare bands' conductivity masses, averaged over each edge's carriers at 300 K", "program": "The DFT code and BoltzTraP2 26.3.1"}, "notes": ["A carrier's mass is the harmonic mean over directions.", "The distance to the next band is the least at one k-point, among the states within 0.1 eV of the edge.", "A density-of-states mass is that of one band with both spins which would hold as many carriers.", "The moments are held in their order, which a real crystal may have lost at 300 K. Another order, even of nearly the same energy, can halve or double a heavy mass.", "Values are capped at 50 mₑ. A heavier mass is only rough, and the interpolation's noise can make it far too light.", "These masses can depend strongly on the U, and with the same U two codes differed by a quarter in one of our tests. Real carriers in such a crystal may hop as small polarons, which are left out.", "Coordinates of k are in the reciprocal axes of the conventional cell.", "The remaining notes are on the crystal's structure and ground state.", "r²SCAN+U can choose the wrong magnetic order, or give one to a crystal that really has none."], "caution": "Some of these results are doubtful; see the notes after them.", "values": {"electron_mass_mₑ": 23, "electron_masses_by_direction_mₑ": {"along b": 9.5, "at 2° from a": "over 50", "at 2° from the normal to the ab plane": "over 50"}, "electron_density_of_states_mass_mₑ": 10, "effective_density_of_conduction_states_at_300_K_per_cm3": 8.1e+20, "conduction_bottom_at": "zone-boundary point k = (0.5, 0.5, 0)", "distance_to_the_next_conduction_band_of_its_spin_eV": 0.0, "distance_to_the_conduction_bottom_of_the_other_spin_eV": 1.7, "hole_mass_mₑ": 18, "hole_masses_by_direction_mₑ": {"along b": 10, "along a": 18, "normal to the ab plane": "over 50"}, "hole_density_of_states_mass_mₑ": 9.1, "effective_density_of_valence_states_at_300_K_per_cm3": 6.9e+20, "valence_top_at": "Γ", "distance_to_the_next_valence_band_of_its_spin_eV": 0.0, "distance_to_the_valence_top_of_the_other_spin_eV": 0.35}, "structure": {"cell": {"a": 13.505, "b": 5.281, "c": 14.684, "beta": 92.4}, "sites": [["Ba", "4a", 0, 0.0245, 0], ["Ba", "4a", 0.1043, 0.4609, 0.7578], ["Ca", "4a", 0.2969, 0.0679, 0.1236], ["Cu", "4a", 0.2995, 0.008, 0.3768], ["Ni", "4a", 0.1849, 0.499, 0.5006], ["Ni", "4a", 0.4153, 0.4945, 0.7554], ["F", "4a", 0.0406, 0.0432, 0.2977], ["F", "4a", 0.0527, 0.4703, 0.4479], ["F", "4a", 0.14, 0.2843, 0.1036], ["F", "4a", 0.1695, 0.2087, 0.5808], ["F", "4a", 0.1933, 0.1892, 0.9241], ["F", "4a", 0.2227, 0.3013, 0.3912], ["F", "4a", 0.2389, 0.0451, 0.7611], ["F", "4a", 0.2913, 0.4496, 0.2169], ["F", "4a", 0.3189, 0.4293, 0.0397], ["F", "4a", 0.3601, 0.0665, 0.492], ["F", "4a", 0.3777, 0.2891, 0.86], ["F", "4a", 0.4103, 0.2137, 0.3299], ["F", "4a", 0.4272, 0.2155, 0.6801], ["F", "4a", 0.4602, 0.2804, 0.1595]], "relaxed_in": "r²SCAN+U (U = 2.4 eV on Ni)", "starting_structure": "a calculated one from the Alexandria database"}, "ground_state": {"method": "r²SCAN+U", "program": "dft", "energy_above_hull_meV_per_atom": 5, "magnetic_order": "ferrimagnetic", "kind_of_order_is_decided_in_this_method": false}, "notes_on_the_results": {"notes": ["Electrons, whose edge lies at the zone-boundary point k = (0.5, 0.5, 0): 9.47 mₑ along b, 60 at 2° from a and 160 at 2° from the normal to the ab plane, with a harmonic mean of 23.3. Their density-of-states mass, that of one band with both spins which would hold as many carriers as all their valleys do, is 10.1 mₑ. At the edge's own wavevector, the next band of its spin lies 0.04 eV higher. Among the states within 0.1 eV of the edge, that vertical distance falls to zero. The other spin's edge lies about 1.70 eV higher.", "Holes, whose edge lies at Γ: 10.3 mₑ along b, 18.5 along a and 72 normal to the ab plane, with a harmonic mean of 18.2. Their density-of-states mass, that of one band with both spins which would hold as many carriers as all their valleys do, is 9.14 mₑ. At the edge's own wavevector, the next band of its spin lies 0.03 eV lower. Among the states within 0.1 eV of the edge, that vertical distance falls to zero. The other spin's edge lies about 0.35 eV lower.", "HSE06 puts the conduction bottom at zone-boundary point k = (0.5, 0.5, −0.5), so the electrons' masses may differ from these.", "The gap of these bands, 0.38 eV, is well under HSE06's, 1.24, but HSE06 can overstate the gaps of such compounds, so either may be the nearer.", "The real crystal may be a metal, without these band edges.", "The remaining notes are on the crystal's structure and ground state.", "The crystal's relaxation began in space group P1 with 40 atoms in the primitive cell, and ended within 0.03 Å of the higher symmetry of space group Cc.", "The magnetic order is undecided, since the lowest states are too close to rank with confidence.", "The crystal has moments on Cu, which has no U, and in our tests on such compounds the gap in r²SCAN+U was typically a third of HSE06's."], "on_the_method": {"known_error": "We have no test on magnets or on bands as narrow as its electrons' and holes', whose masses depend strongly on the functional and the U, and whose real carriers often hop as small polarons."}}, "run_times": {"this_property": ["r²SCAN+U single point with band energies, 8 runs (40 atoms, 80 k-points, spin-polarised): from 3.2 min (bands at 2 k-points) to 6.8 min (bands at 160 k-points) on 16 vCPUs, summing to 34 min.", "BoltzTraP2, band interpolation and Boltzmann transport (40 atoms, 11 bands, 276 irreducible k-points): 4 s on 4 vCPUs (AMD EPYC).", "Together these used 9.2 vCPU-hours."]}}